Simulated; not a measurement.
{"formula": "GaPSe2S2", "space_group": "P1", "property": "Raman spectrum", "method": {"name": "harmonic modes at Γ, from force constants by displacements in r²SCAN+rVV10, and Born charges and Raman tensors by perturbation theory in r²SCAN, with Placzek's formula for a powder's areas at 532 nm and 300 K, off resonance", "program": "The DFT code, with our own scripts for the modes, their symmetries and their areas", "known_error": "In our tests on 40 insulators, half of 110 measured Raman lines were met within 1.4%, and nine in ten within 7%; the line of largest area was the one that is measured strongest in 8 of 10 crystals (whose spectra we took from memory), and no efficiency was set against a measured one."}, "notes": ["Strongest means of largest area. Widths aren't calculated, and a narrow line may stand taller.", "Only a few kinds of bond are examined in naming a mode's motion, so it may also stretch others.", "Stability away from Γ wasn't calculated.", "The remaining notes are on the crystal's structure and ground state.", "The gap in r²SCAN+rVV10 is typically 20 to 30% too narrow, by our tests."], "caution": "Some of these results are doubtful; see the notes after them.", "structure": {"cell": {"a": 5.628, "b": 5.631, "c": 5.941, "alpha": 117, "beta": 117.19, "gamma": 90.33}, "sites": [["Ga", "1a", 0, 0, 0], ["P", "1a", 0.2349, 0.7563, 0.4998], ["Se", "1a", 0.3641, 0.4119, 0.2489], ["Se", "1a", 0.5903, 0.123, 0.7521], ["S", "1a", 0.1395, 0.6455, 0.7394], ["S", "1a", 0.897, 0.8554, 0.2585]], "relaxed_in": "r²SCAN+rVV10", "starting_structure": "a calculated one from the Open Quantum Materials Database"}, "values": {"lines_allowed_by_symmetry": 15, "strongest_line_cm-1": 212, "strongest_line_percent_of_area": 23, "strongest_line_efficiency_1e-9_per_cm_per_sr": 1600, "total_efficiency_1e-9_per_cm_per_sr": 6900, "lines": [{"frequency_cm-1": 76, "symmetry": "A", "area_percent_of_strongest": 71, "kinetic_energy_and_motion": "Se 77%"}, {"frequency_cm-1": 81, "symmetry": "A", "area_percent_of_strongest": 32, "kinetic_energy_and_motion": "Se 58%, S 27%"}, {"frequency_cm-1": 133, "symmetry": "A", "area_percent_of_strongest": 20, "kinetic_energy_and_motion": "S 34%, Se 34%, Ga 29%"}, {"frequency_cm-1": 135, "symmetry": "A", "area_percent_of_strongest": 22, "kinetic_energy_and_motion": "S 45%, Se 26%, Ga 26%"}, {"frequency_cm-1": 163, "symmetry": "A", "area_percent_of_strongest": 25, "kinetic_energy_and_motion": "S 36%, Se 33%, Ga 22%"}, {"frequency_cm-1": 164, "symmetry": "A", "area_percent_of_strongest": 29, "kinetic_energy_and_motion": "S 40%, Se 32%, Ga 20%"}, {"frequency_cm-1": 212, "symmetry": "A", "area_percent_of_strongest": 100, "kinetic_energy_and_motion": "Se 56%, S 24%, Ga 19%"}, {"frequency_cm-1": 222, "symmetry": "A", "area_percent_of_strongest": 18, "kinetic_energy_and_motion": "S 43%, P 24%, Se 19%"}, {"frequency_cm-1": 244, "symmetry": "A", "area_percent_of_strongest": 9, "kinetic_energy_and_motion": "Se 56%, Ga 37%"}, {"frequency_cm-1": 285, "symmetry": "A", "area_percent_of_strongest": 79, "kinetic_energy_and_motion": "S 41%, Se 35%"}, {"frequency_cm-1": 331, "symmetry": "A", "area_percent_of_strongest": 4, "kinetic_energy_and_motion": "S 73%, Ga 21%"}, {"frequency_cm-1": 348, "symmetry": "A", "area_percent_of_strongest": 12, "kinetic_energy_and_motion": "S 76%"}, {"frequency_cm-1": 418, "symmetry": "A", "area_percent_of_strongest": 1, "kinetic_energy_and_motion": "P 80%"}, {"frequency_cm-1": 504, "symmetry": "A", "area_percent_of_strongest": 4, "kinetic_energy_and_motion": "P 59%, S 38%; stretches P–S"}, {"frequency_cm-1": 522, "symmetry": "A", "area_percent_of_strongest": 4, "kinetic_energy_and_motion": "P 59%, S 40%; stretches P–S"}], "optical_modes_by_where_symmetry_allows_them": {"Raman and infrared": "15A"}, "mean_electronic_permittivity": 6.01}, "ground_state": {"method": "r²SCAN+rVV10", "program": "dft", "energy_above_hull_meV_per_atom": 2, "magnetic_order": "none"}, "notes_on_the_results": {"notes": ["The line at 285 cm⁻¹ is 79% as strong as the strongest, so the calculation's error could make them change places.", "In the vibration at 212 cm⁻¹, with the largest move of an atom taken as 0.1 Å, the first-order changes of length include +0.01 to +0.02 Å for P–S (2.05 to 2.06 Å long), +0.02 to +0.03 Å for Ga–S (2.30 to 2.31 Å long) and +0.14 to +0.15 Å for Ga–Se (2.41 Å long).", "For the three strongest lines, the sites with at least 15% of the kinetic energy are: Se1 (29%), Se2 (27%) and Ga (19%) in the A line at 212 cm⁻¹; S2 (29%) and Se2 (22%) in the A line at 285 cm⁻¹; Se2 (43%) and Se1 (35%) in the A line at 76 cm⁻¹. An element's sites are numbered in the structure's order.", "With a least direct gap of only 2.58 eV in r²SCAN+rVV10, the Raman strengths are rough, and in our test a gap of 1.2 eV gave ZnO the wrong strongest line. They grow fast as a gap narrows, so any error in the gap shows in them, and a laser of 2.33 eV that is near the real gap, or above it, gives other strengths, by resonance.", "Polar modes are given at their transverse frequencies, with only the Raman area that is scattered within about 15 cm⁻¹ of those. Their longitudinal and oblique waves scatter at other frequencies, up to 547 cm⁻¹, and are left out of the lines, the total and the shares."]}, "run_times": {"this_property": ["r²SCAN+rVV10 finite-difference Γ-point phonons with their ground state (6 atoms, 120 k-points): 2.1 min on 16 vCPUs (Intel Xeon).", "r²SCAN DFPT permittivity and Born charges with their ground state (6 atoms, 120 k-points, further k-points of its own for the field's response): 19 s on 16 vCPUs (Intel Xeon).", "r²SCAN DFPT Raman tensors and χ⁽²⁾ with their ground state (6 atoms, 4×4×4 k-mesh, further k-points of its own for the field's response): 2.4 min on 16 vCPUs (Intel Xeon).", "Together these used 77 vCPU-minutes."]}}